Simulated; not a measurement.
{"formula": "Fr3(HSeO4)(SeO4)", "space_group": "Cm", "property": "electric field gradients and quadrupole couplings", "method": {"name": "r²SCAN", "program": "dft", "known_error": "In our tests on 74 crystals, 83 quadrupole couplings of various elements lay typically 10% from the measured ones, and within 25% four times in five, though small ones can be far off."}, "notes": ["The gradients are for atoms at rest. Vzz is the tensor's principal value of largest size. A coupling is the size of eQVzz/h, for the isotope's tabulated quadrupole moment Q (Stone, IAEA, INDC(NDS)-0833, 2021). A site's number counts its element's sites in the structure's order.", "We haven't compared a gradient at Fr1, Fr2 and Fr3 with measurement, so the known error doesn't cover it.", "Our tests had no ²H. Where water or a CH₃, NH₃ or NH₄ group turns, a measured coupling is an average, and can be far smaller.", "The values leave out spin–orbit coupling.", "The remaining notes are on the crystal's structure and ground state.", "Nearly all the compounds of Fr from which the hull is built are copies of like elements' compounds, so a missing competing phase is likelier than usual.", "The gap in r²SCAN is typically 20 to 30% too narrow, by our tests."], "caution": "Some of these results are doubtful; see the notes after them.", "values": {"sites": {"Fr1": {"Vzz_1e21_V_per_m2": 8.3, "asymmetry": 0.42}, "Fr2": {"Vzz_1e21_V_per_m2": 14.6, "asymmetry": 0.66}, "Fr3": {"Vzz_1e21_V_per_m2": 12.3, "asymmetry": 0.17}, "H": {"Vzz_1e21_V_per_m2": 1.53, "asymmetry": 0.3, "isotope": "2H", "quadrupole_coupling_size_MHz": 0.106, "highest_NQR_line_MHz": 0.087}, "Se1": {"Vzz_1e21_V_per_m2": 10.5, "asymmetry": 0.07}, "Se2": {"Vzz_1e21_V_per_m2": 3.31, "asymmetry": 0.23}, "O1": {"Vzz_1e21_V_per_m2": 17.8, "asymmetry": 0.05, "Vzz_axis": "towards a neighbouring Se", "isotope": "17O", "quadrupole_coupling_size_MHz": 11.0, "highest_NQR_line_MHz": 3.31}, "O2": {"Vzz_1e21_V_per_m2": 14.3, "asymmetry": 0.9, "Vzz_axis": "along c", "isotope": "17O", "quadrupole_coupling_size_MHz": 8.85, "highest_NQR_line_MHz": 2.38}, "O3": {"Vzz_1e21_V_per_m2": 16.2, "asymmetry": 0.24, "Vzz_axis": "towards a neighbouring Se", "isotope": "17O", "quadrupole_coupling_size_MHz": 10.1, "highest_NQR_line_MHz": 2.98}, "O4": {"Vzz_1e21_V_per_m2": 17.4, "asymmetry": 0.0, "Vzz_axis": "towards a neighbouring Se", "isotope": "17O", "quadrupole_coupling_size_MHz": 10.8, "highest_NQR_line_MHz": 3.23}, "O5": {"Vzz_1e21_V_per_m2": 17.1, "asymmetry": 0.04, "Vzz_axis": "towards a neighbouring Se", "isotope": "17O", "quadrupole_coupling_size_MHz": 10.6, "highest_NQR_line_MHz": 3.18}, "O6": {"Vzz_1e21_V_per_m2": 17.6, "asymmetry": 0.02, "Vzz_axis": "towards a neighbouring Se", "isotope": "17O", "quadrupole_coupling_size_MHz": 10.9, "highest_NQR_line_MHz": 3.26}}}, "structure": {"cell": {"a": 11.146, "b": 6.535, "c": 8.562, "beta": 111.97}, "sites": [["Fr", "2a", 0, 0, 0], ["Fr", "2a", 0.1974, 0, 0.6006], ["Fr", "2a", 0.3958, 0, 0.2205], ["H", "2a", 0.6746, 0, 0.611], ["Se", "2a", 0.6278, 0, 0.8487], ["Se", "2a", 0.7688, 0, 0.3757], ["O", "2a", 0.4893, 0, 0.8709], ["O", "2a", 0.5875, 0, 0.6311], ["O", "2a", 0.7993, 0, 0.5833], ["O", "2a", 0.9059, 0, 0.3461], ["O", "4b", 0.1836, 0.293, 0.296], ["O", "4b", 0.2121, 0.2918, 0.9162]], "relaxed_in": "r²SCAN", "starting_structure": "a guess, made by putting other elements into another crystal's structure, with its cell estimated from like compounds, by learned potentials and a fit to DFT's volumes"}, "ground_state": {"method": "r²SCAN", "program": "dft", "energy_above_hull_meV_per_atom": 0, "magnetic_order": "none"}, "notes_on_the_results": {"notes": ["By Löwdin's projections, O1's p orbital along the axis of Vzz holds 1.36 electrons, and the two across it 1.82 each on average; O4's p orbital along the axis of Vzz holds 1.38 electrons, and the two across it 1.83 each on average; O6's p orbital along the axis of Vzz holds 1.37 electrons, and the two across it 1.82 each on average. These counts move charge from anions to cations, so they compare only between sites with like neighbours, and to about 0.03 electron. In our tests such counts followed large changes of a gradient, but not always those of about 10%.", "Where the asymmetry is near 1, Vzz's sign and axis say little."]}, "run_times": {"this_property": ["r²SCAN single point with electric field gradients (14 atoms, 144 k-points): 20 s on 16 vCPUs (Intel Xeon).", "r²SCAN single point (14 atoms, 144 k-points): 22 s on 16 vCPUs (Intel Xeon).", "Together these used 11 vCPU-minutes."]}}